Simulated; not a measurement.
{"formula": "CaAu4Al8Si", "space_group": "P4mm", "property": "surface energy and work function", "of": {"face": "(0 0 1)", "terminations": ["Ca, with Si at 1.19 Å beneath it as cut", "Au, with 2 Al at 1.50 Å, Au at 3.02 Å, 2 Al at 4.50 Å, Au at 6.03 Å and 2 Al at 7.54 Å beneath it as cut"]}, "method": {"name": "r²SCAN on a slab", "program": "dft", "known_error": "In our r²SCAN tests, work functions were 0.2 eV too low on average and up to 0.7 (37 faces of 16 crystals), and five elements' mean surface energies within 21% of measurement; compounds' are untested."}, "notes": ["The surface stress is rough: in our test on one face of a metal, it went from 0.8 to 1.9 N/m with the mesh and the thickness.", "The cut breaks 22.4 Ca–Al (3.48 Å), 22.4 Ca–Au (3.25 Å) and 5.6 Au–Si (2.46 Å) bonds per nm², for the two new faces together.", "The slab's two sides differ, so its energy and stress are their means, and any pair of numbers is in the order of the terminations.", "The slab is bare and stoichiometric. A learned potential (PET-OMat) chose its cut and starting positions, from which r²SCAN relaxed it, with its middle held. A reconstruction may have been missed, and no other thickness was tried.", "The values leave out spin–orbit coupling."], "structure": {"cell": {"a": 4.229, "c": 14.501}, "sites": [["Ca", "1a", 0, 0, 0], ["Au", "1a", 0, 0, 0.2881], ["Au", "1a", 0, 0, 0.7046], ["Au", "1b", 0.5, 0.5, 0.4966], ["Au", "1b", 0.5, 0.5, 0.9128], ["Al", "2c", 0.5, 0, 0.1878], ["Al", "2c", 0.5, 0, 0.3927], ["Al", "2c", 0.5, 0, 0.6021], ["Al", "2c", 0.5, 0, 0.809], ["Si", "1b", 0.5, 0.5, 0.0821]], "relaxed_in": "r²SCAN", "starting_structure": "a calculated one, made by putting other elements into a structure from the Materials Project or the Crystallography Open Database and relaxing it with the learned potential PET-OMat", "slab": {"atoms": 14, "thickness_A": 14.5, "surface_cell": {"a": 4.23, "b": 4.23, "gamma": 90.0}}}, "values": {"mean_surface_energy_J_per_m2": 1.19, "work_function_eV": [2.02, 4.23], "mean_tensile_surface_stress_averaged_over_directions_N_per_m": -0.5, "outer_atoms_move_out_from_slab_middle_A": [{"Ca": -0.45}, {"Au": -0.16}]}, "ground_state": {"method": "r²SCAN", "program": "dft", "energy_above_hull_meV_per_atom": 13, "magnetic_order": "none"}, "notes_on_the_results": {"notes": ["Another cut of this face gives 1.16 J/m², as the mean of its two sides.", "The remaining notes are on the crystal's structure and ground state.", "The crystal lies 13 meV per atom above another structure of this formula, one built by analogy with a form of SmAu₄Al₈Si, in space group I4/mmm."]}, "run_times": {"this_property": ["The learned potential PET-OMat, first guess at the structure, which DFT may not use (14 atoms): 9 s on 4 vCPUs (AMD EPYC).", "The learned potential PET-OMat, screening and relaxations of candidate slabs, 3 runs (at most 112 atoms): from 35 s (1 face) to 6.3 min (14 faces) on 16 vCPUs (AMD EPYC), summing to 7.5 min.", "r²SCAN relaxation in a fixed cell, 5 runs (cell with vacuum): from 14 s (14 atoms, 81 k-points, 4 steps) to 3.1 min (42 atoms, 27 k-points, 8 steps) on 16 vCPUs, summing to 9.0 min.", "r²SCAN single point, 9 runs: from 23 s (14 atoms, 845 k-points) to 4.8 min (112 atoms, 21 k-points, cell with vacuum) on 16 vCPUs, summing to 12 min.", "r²SCAN single point (14 atoms, 169 k-points, cell with vacuum): 51 s on 4 vCPUs (Intel Xeon).", "Together these used 7.6 vCPU-hours.", "These runs were for 5 cuts of its faces together."]}}